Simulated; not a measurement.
{"material": "amorphous SiO₂/largely crystalline HfO₂ with an oxide layer of 50% Ga and 50% Sn, at 3.6×10¹⁴ cations/cm²", "family": "thinner and thicker dipole layers between amorphous silica and largely crystalline hafnia", "design": {"dopant": "Sn", "codopant": "Ga", "share": 50, "cations": 4}, "added_cations_1e14_per_cm2": {"Ga": 1.81, "Sn": 1.81}, "method": "Learned potentials made this structure. NEP89 quenched the two films, and PET-MAD relaxed them, and then, with every mass set to 25 u, melted the middle of the stack at 5000 K, held it at 3200 K for 4.5 ps, cooled it to 1400 K in 9 ps and then to 100 K, and relaxed it. r²SCAN at 500 eV (PAW, Γ point, dipole correction) then relaxed it for up to 12 steps, towards 0.12 eV/Å. Atoms tagged 0 stayed where the potentials put them, and those tagged 2 moved as one body. The undoped stacks' and crystalline oxides' values were calculated beforehand in the DFT code, with the same PAW files. A threshold shift is the vacuum step of a blank, which is the same stack with a layer of HfO₂, less this stack's. The blank's layer has as many cations as this one. What HSE06 adds to the blank is taken from a blank with eight. No cell was tested for whether bonds still join the silica to the hafnia.", "check_against_measurements": "At this dose the method failed its check. With La, Al and Y, mean shifts from the blank were 0.165 V off, where predicting no shift gives 0.166, though the three came out in the measured order. From the stack with no layer, which wasn't the check's zero, they were 0.05 V off. The measured values were interpolated or scaled from other doses, and the other elements and quantities are unchecked at this one. No measured shift was compared for Ga. No measured shift was compared for Sn.", "limits": "There is no silicon channel, gate metal or fixed charge, and the layer was put at the interface by hand. The potentials have no explicit long-range electrostatics. PET-MAD's energies favour large dipoles more than r²SCAN's do, so it probably exaggerates differences between layers. The slab's free faces can set its gap. The melt's height is fixed by an assumed volume for each oxide, which the added thickness mostly repeats.", "note": "This is one small glass. Its step scatters from glass to glass by 0.6 to 1.2 V, depending on the layer, so only the mean of many is a prediction. A state's shares are as the DFT code divides it among the atoms, and another division would give other shares.", "zero_of_the_shifts": "The blank only adds HfO₂ to HfO₂, which should shift nothing, yet its vacuum step lies 0.21 ± 0.05 V from that of the stack with no layer, for an unknown cause. So the zero of these shifts is unsure by about that much, and those from the blank were mostly more negative than the measured ones.", "threshold_shift_of_all_cells_V": {"mean": 0.028, "standard_error": 0.079, "cells": 119, "mean_from_the_stack_with_no_layer": 0.277}, "r2SCAN": {"vacuum_step_hafnia_less_silica_eV": -1.924, "slab_gap_eV": 4.03, "highest_filled_state_shares": {"Si": 0.01, "O": 0.96, "Hf": 0.03, "Sn": 0.01, "Ga": 0.0}, "lowest_empty_state_shares": {"Si": 0.01, "O": 0.44, "Hf": 0.49, "Sn": 0.05, "Ga": 0.01}, "threshold_shift_V": -0.015, "largest_force_left_eV_per_angstrom": 0.113, "dopants": {"Ga": {"effective_coordination_number": 4.17, "oxygen_bond_angstrom": 1.891, "share_of_its_oxygens_on_Si": 0.3, "share_of_its_oxygens_on_Hf": 0.8}, "Sn": {"effective_coordination_number": 4.17, "oxygen_bond_angstrom": 1.975, "share_of_its_oxygens_on_Si": 0.67, "share_of_its_oxygens_on_Hf": 0.33}}, "Si_O_Si_bridges": 40, "oxygens_on_one_Si": 16, "O_O_bonds": 0}, "structure_from_the_learned_potentials": {"cell_angstrom": [10.5, 10.5, 28.0], "elements": "Si O O Si O O O O O O O O O O Si O O O O Si O Si O Si O O O Si O O Si O Si Si O O O O O Si O O Si Si Si Si Si O O O O O O Si Si O O O Si Si Si Si O O O O O O Si Si O O O O O Hf O O Hf Hf O O O Hf Hf O Hf O Hf O O Hf O O O O O O O O O O Hf Hf O Hf O Hf Hf Hf O O Hf O O O O O O O O Hf O O O O O O Hf O O Hf O Hf Hf O Hf O Hf Hf Hf O O O O O Sn O Ga O O O O Ga Sn", "tags": "01100000110010110111111101010010011001101110101111100110110000110000011012222112121222122211122222122121112111112111221112112121122211112221212211111111111", "positions_angstrom": [[5.218, 5.362, 8.075], [1.284, 5.035, 9.494], [7.799, 2.458, 10.965], [4.324, 3.213, 6.186], [1.137, 1.319, 6.001], [6.629, 0.207, 6.204], [0.399, 10.289, 8.156], [4.559, 6.758, 7.516], [9.488, 5.614, 10.199], [1.324, 0.264, 11.795], [2.836, 3.386, 5.544], [2.194, 7.564, 6.732], [0.704, 7.814, 9.93], [7.838, 1.337, 8.321], [0.997, 3.405, 9.238], [7.726, 6.877, 9.051], [4.456, 1.588, 6.314], [8.988, 9.227, 9.687], [5.118, 7.167, 11.684], [8.482, 1.365, 15.572], [5.165, 5.489, 9.635], [4.03, 10.145, 9.415], [2.964, 0.822, 9.708], [7.334, 3.586, 12.119], [0.028, 6.51, 5.583], [6.136, 3.024, 13.117], [10.154, 7.907, 7.737], [0.522, 6.217, 10.367], [5.563, 3.87, 5.31], [4.366, 4.037, 7.608], [0.701, 2.271, 15.983], [4.326, 9.26, 6.363], [7.028, 4.199, 6.011], [8.514, 5.451, 8.888], [8.368, 7.574, 11.656], [3.38, 8.829, 8.728], [7.637, 2.713, 6.22], [4.342, 9.682, 10.93], [5.913, 9.334, 12.943], [1.472, 2.885, 6.28], [4.156, 4.752, 11.927], [6.572, 8.851, 10.317], [5.506, 8.738, 11.528], [0.607, 7.782, 6.413], [1.595, 4.999, 15.446], [0.201, 0.11, 6.534], [7.953, 8.064, 10.183], [6.758, 5.012, 11.525], [1.105, 6.51, 15.537], [3.376, 10.294, 14.227], [9.829, 1.583, 16.565], [1.792, 2.91, 7.872], [9.182, 0.542, 6.223], [5.28, 5.63, 11.226], [8.34, 2.56, 9.393], [9.522, 5.233, 7.633], [9.953, 2.805, 9.17], [1.549, 2.716, 10.578], [10.381, 8.952, 8.969], [7.81, 1.194, 6.719], [5.103, 0.162, 6.756], [3.623, 8.076, 7.302], [7.741, 4.038, 9.076], [8.664, 4.175, 12.892], [5.194, 0.178, 8.364], [0.514, 9.245, 5.699], [6.644, 5.122, 7.306], [0.252, 3.848, 5.807], [9.777, 5.136, 6.046], [2.292, 1.378, 11.082], [0.443, 3.864, 15.8], [8.309, 4.967, 5.324], [0.294, 4.388, 19.007], [5.532, 8.367, 20.866], [5.533, 5.648, 20.681], [2.035, 6.902, 22.263], [2.034, 5.649, 20.681], [8.761, 7.054, 14.335], [9.24, 5.567, 18.559], [5.53, 1.647, 22.255], [7.251, 9.487, 19.016], [3.78, 0.354, 22.619], [9.548, 8.858, 16.828], [7.281, 9.485, 21.152], [0.282, 4.24, 21.169], [2.029, 3.122, 20.873], [3.876, 3.405, 13.286], [7.278, 2.794, 22.689], [9.029, 1.647, 22.257], [9.032, 3.125, 20.876], [5.918, 7.014, 17.393], [3.779, 3.112, 17.16], [5.147, 10.049, 16.8], [7.281, 8.049, 22.685], [2.025, 0.398, 20.668], [9.036, 5.653, 20.687], [9.028, 0.4, 20.668], [2.034, 8.369, 20.865], [2.535, 4.76, 16.824], [0.279, 2.794, 22.69], [5.53, 0.396, 20.667], [5.527, 4.066, 17.134], [3.782, 4.237, 21.162], [2.175, 0.217, 18.444], [8.504, 5.792, 16.809], [5.496, 5.458, 18.557], [3.783, 8.05, 22.684], [7.119, 6.594, 15.672], [8.805, 0.024, 18.289], [1.987, 5.653, 18.617], [6.138, 5.29, 14.676], [3.719, 4.289, 19.021], [5.532, 6.901, 22.264], [2.151, 9.09, 17.159], [3.844, 9.618, 19.043], [4.021, 1.576, 18.391], [7.278, 0.352, 22.624], [3.785, 5.606, 22.636], [4.189, 7.913, 15.43], [3.289, 1.889, 12.251], [1.123, 1.678, 14.565], [3.783, 9.485, 21.148], [7.354, 4.828, 19.09], [1.852, 1.889, 17.117], [7.283, 5.606, 22.642], [0.422, 6.862, 18.198], [9.033, 8.372, 20.874], [0.291, 10.203, 18.94], [8.834, 9.152, 14.966], [5.532, 3.121, 20.87], [0.29, 5.606, 22.645], [2.028, 1.647, 22.256], [4.463, 2.759, 15.225], [5.764, 0.475, 18.548], [4.162, 8.291, 17.351], [6.914, 8.531, 15.228], [0.284, 9.487, 21.15], [0.277, 0.352, 22.625], [9.035, 6.904, 22.27], [5.066, 9.492, 14.736], [7.281, 4.239, 21.167], [7.415, 1.499, 18.508], [3.78, 2.795, 22.685], [0.287, 8.05, 22.683], [2.451, 4.475, 14.202], [3.627, 6.798, 18.583], [9.188, 6.078, 12.645], [7.701, 2.72, 15.547], [6.2, 3.531, 15.087], [8.878, 0.55, 14.227], [0.404, 9.077, 14.591], [7.853, 0.11, 16.405], [0.582, 6.154, 11.998], [0.696, 8.016, 16.542], [1.522, 10.441, 13.731]]}, "structure_after_r2SCAN": {"cell_angstrom": [10.5, 10.5, 28.0], "elements": "Si O O Si O O O O O O O O O O Si O O O O Si O Si O Si O O O Si O O Si O Si Si O O O O O Si O O Si Si Si Si Si O O O O O O Si Si O O O Si Si Si Si O O O O O O Si Si O O O O O Hf O O Hf Hf O O O Hf Hf O Hf O Hf O O Hf O O O O O O O O O O Hf Hf O Hf O Hf Hf Hf O O Hf O O O O O O O O Hf O O O O O O Hf O O Hf O Hf Hf O Hf O Hf Hf Hf O O O O O Sn O Ga O O O O Ga Sn", "tags": "01100000110010110111111101010010011001101110101111100110110000110000011012222112121222122211122222122121112111112111221112112121122211112221212211111111111", "positions_angstrom": [[5.218, 5.362, 8.075], [1.387, 4.99, 9.448], [7.92, 2.374, 10.931], [4.324, 3.213, 6.186], [1.137, 1.319, 6.001], [6.629, 0.207, 6.204], [0.399, 10.289, 8.156], [4.559, 6.758, 7.516], [9.614, 5.577, 10.196], [1.509, 0.185, 11.894], [2.836, 3.386, 5.544], [2.194, 7.564, 6.732], [0.774, 7.806, 9.871], [7.838, 1.337, 8.321], [1.057, 3.358, 9.262], [7.812, 6.833, 9.091], [4.456, 1.588, 6.314], [9.04, 9.209, 9.767], [5.221, 7.08, 11.694], [9.006, 1.063, 15.602], [5.235, 5.448, 9.644], [4.069, 10.109, 9.429], [2.999, 0.776, 9.718], [7.548, 3.518, 12.072], [0.028, 6.51, 5.583], [6.436, 2.898, 13.114], [10.154, 7.907, 7.737], [0.666, 6.205, 10.29], [5.563, 3.87, 5.31], [4.366, 4.037, 7.608], [1.227, 1.978, 16.112], [4.326, 9.26, 6.363], [7.028, 4.199, 6.011], [8.577, 5.414, 8.918], [8.447, 7.495, 11.694], [3.38, 8.829, 8.728], [7.637, 2.713, 6.22], [4.419, 9.608, 10.932], [6.169, 9.23, 12.855], [1.472, 2.885, 6.28], [4.406, 4.59, 11.984], [6.622, 8.756, 10.252], [5.601, 8.656, 11.491], [0.607, 7.782, 6.413], [2.093, 4.678, 15.523], [0.201, 0.11, 6.534], [8.027, 8.009, 10.224], [6.928, 4.943, 11.507], [1.666, 6.198, 15.645], [3.829, 10.03, 14.291], [10.33, 1.297, 16.644], [1.792, 2.91, 7.872], [9.182, 0.542, 6.223], [5.43, 5.545, 11.234], [8.406, 2.526, 9.364], [9.522, 5.233, 7.633], [10.013, 2.776, 9.159], [1.592, 2.653, 10.615], [10.381, 8.952, 8.969], [7.81, 1.194, 6.719], [5.103, 0.162, 6.756], [3.623, 8.076, 7.302], [7.797, 4.01, 9.086], [8.919, 4.083, 12.765], [5.194, 0.178, 8.364], [0.514, 9.245, 5.699], [6.644, 5.122, 7.306], [0.252, 3.848, 5.807], [9.777, 5.136, 6.046], [2.382, 1.33, 11.11], [0.939, 3.578, 15.982], [8.309, 4.967, 5.324], [0.998, 3.937, 18.97], [6.231, 7.868, 20.823], [6.232, 5.149, 20.638], [2.734, 6.404, 22.22], [2.734, 5.15, 20.638], [9.355, 6.816, 14.308], [9.908, 5.09, 18.502], [6.229, 1.148, 22.212], [7.932, 9.056, 18.969], [4.479, -0.145, 22.576], [10.119, 8.528, 16.852], [7.98, 8.986, 21.109], [0.982, 3.741, 21.126], [2.728, 2.623, 20.83], [4.255, 3.162, 13.286], [7.978, 2.296, 22.646], [9.728, 1.148, 22.214], [9.731, 2.627, 20.833], [6.567, 6.635, 17.395], [4.342, 2.712, 17.176], [5.753, 9.633, 16.775], [7.98, 7.55, 22.642], [2.724, -0.1, 20.625], [9.735, 5.154, 20.644], [9.728, -0.099, 20.625], [2.733, 7.87, 20.822], [3.135, 4.386, 16.816], [0.979, 2.295, 22.648], [6.229, -0.103, 20.624], [6.135, 3.65, 17.086], [4.481, 3.738, 21.119], [2.854, -0.198, 18.432], [9.14, 5.538, 16.808], [6.174, 5.025, 18.513], [4.483, 7.552, 22.641], [7.75, 6.344, 15.662], [9.483, -0.355, 18.288], [2.624, 5.286, 18.605], [6.741, 5.04, 14.732], [4.394, 3.851, 18.988], [6.232, 6.402, 22.221], [2.785, 8.679, 17.182], [4.532, 9.169, 19.017], [4.671, 1.128, 18.332], [7.978, -0.146, 22.581], [4.484, 5.107, 22.593], [4.764, 7.541, 15.403], [3.5, 1.768, 12.198], [1.65, 1.448, 14.674], [4.482, 8.987, 21.105], [8.027, 4.352, 19.039], [2.398, 1.545, 17.207], [7.982, 5.107, 22.599], [1.03, 6.471, 18.28], [9.732, 7.873, 20.831], [0.968, 9.799, 18.905], [9.406, 8.894, 14.965], [6.232, 2.622, 20.827], [0.989, 5.108, 22.602], [2.728, 1.148, 22.213], [4.906, 2.489, 15.212], [6.441, 0.037, 18.515], [4.808, 7.86, 17.331], [7.459, 8.261, 15.091], [0.983, 8.988, 21.107], [0.976, -0.146, 22.582], [9.734, 6.405, 22.227], [5.544, 9.172, 14.726], [7.981, 3.741, 21.124], [8.061, 1.098, 18.574], [4.479, 2.296, 22.642], [0.986, 7.551, 22.64], [2.83, 4.179, 14.213], [4.304, 6.357, 18.572], [9.412, 5.975, 12.512], [8.151, 2.362, 15.47], [6.657, 3.273, 15.121], [9.47, 0.28, 14.257], [0.98, 8.819, 14.645], [8.417, -0.221, 16.423], [0.795, 6.14, 11.908], [1.271, 7.711, 16.583], [1.994, 10.248, 13.753]]}, "run_times": ["melt and quench of 2 cells with the learned potential PET-MAD, 64 runs (155 atoms): 1,915 to 4,981 s each on 4 vCPUs (AMD EPYC, Intel Xeon).", "r²SCAN relaxation, 128 runs (155 atoms): 108 to 999 s each on 16 vCPUs (AMD EPYC, Intel Xeon).", "HSE06 single point, 4 runs (155 atoms): 549 to 798 s each on 16 vCPUs (AMD EPYC, Intel Xeon)."]}